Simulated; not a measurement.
{"formula": "Ca2Mg3Zn4", "space_group": "C2/m", "property": "orbital make-up of the electronic states", "method": {"name": "r²SCAN, with Löwdin's projections of the states", "program": "our DFT code", "known_error": "In our tests on 61 crystals, our DFT code and VASP agreed within 0.05 eV on a centre and 1 point on a share nine times in ten, but another choice of orbitals often changes a share by 10 to 60% of itself, and typically moves a centre by 0.1 eV, or by 0.3 for an early metal's d and 0.7 for a metal's p."}, "notes": ["Our DFT code projects the states on free atoms' orbitals, made orthogonal by Löwdin's method, and our own script averages over energy, so counts and shares are approximate.", "A shell's centre is the mean energy of the middle 80% of its filled states, over all its element's atoms, and its marks are the means around their 10% and 90% points. Its count includes its share of the bonds, so a formally empty shell has one too.", "In our tests against measurement (in arXiv:1505.05245 and arXiv:2007.11150), r²SCAN put the d states of Zn and Cd 1.6 to 3.2 eV too high.", "Energies are from the Fermi level, and states are counted down to −17 eV. A shell may have gaps between its marks, so its centre is a mean and needn't be a level. Weight in a distant band can pull a mark far out, and the centre too.", "Densities of states are of both spins, and are converged to about 5%, except beside narrow peaks and in dips. Those at the Fermi level are averaged over about 0.1 eV, so beside a steep edge they take in its tail.", "The empty d shell of Ca is projected on for the shares, and not for the counts.", "The d shell of Ca is wide enough to take in part of the neighbours' states, so its weight at the Fermi level can be too high."], "caution": "Some of these results are doubtful; see the notes after them.", "values": {"filled_shells": {"Zn 3d": {"electrons_per_atom": 10.0, "centre_eV": -7.51, "lower_mark_eV": -7.8, "upper_mark_eV": -7.2}}, "states_at_the_fermi_level_per_eV_per_atom": 0.49, "mean_states_per_eV_per_atom_in_ranges_from_the_fermi_level": {"−1.5 to 0 eV": 0.42, "−0.3 to 0 eV": 0.52, "0 to 0.3 eV": 0.47, "0 to 1.5 eV": 0.47}, "shares_at_the_fermi_level_percent": {"Ca 3d": 31, "Zn 3d": 1, "the rest": 68}, "states_at_the_fermi_level_per_eV_per_atom_of_its_element": {"Ca 3d": 0.7, "Zn 3d": 0.006}}, "structure": {"cell": {"a": 15.922, "b": 4.409, "c": 5.764, "beta": 102.27}, "sites": [["Ca", "4i", 0.3343, 0, 0.9331], ["Mg", "2a", 0, 0, 0], ["Mg", "4i", 0.1059, 0, 0.5569], ["Zn", "4i", 0.2657, 0, 0.3979], ["Zn", "4i", 0.492, 0, 0.7053]], "relaxed_in": "r²SCAN", "starting_structure": "a calculated one from the Alexandria database"}, "ground_state": {"method": "r²SCAN", "program": "our DFT code", "energy_above_hull_meV_per_atom": 79, "magnetic_order": "none"}, "notes_on_the_results": {"notes": ["Within 1.5 eV of the Fermi level the density of states, per eV and atom and averaged over about 0.1 eV, is highest (0.53) at −0.20 eV. Within 1.5 eV of the Fermi level it is lowest (0.35) at −1.10 eV.", "The rest of the states lies in shells that aren't named, such as most elements' outer s, or in no orbital, as between the atoms. At the Fermi level it is so large that the named shells are a poor description. Most metals' empty p shells aren't projected on, so their neighbours' counts and shares take in part of that weight."]}, "run_times": {"this_property": ["Our DFT code, r²SCAN single point with density of states, 2 runs (9 atoms, 567 k-points, 3,072-point k-mesh for the density of states): 41 to 73 s each on 16 vCPUs (Intel Xeon).", "Of these, the runs added for the analysis of the shells (methods run: r²SCAN) used 19 vCPU-minutes.", "Of these, the runs added for the analysis of the Fermi level (methods run: r²SCAN) used 11 vCPU-minutes.", "A calculation may also rest on runs that weren't added for it."]}}